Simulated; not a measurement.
{"material": "Mo₃Si on AlGaN₂(10-10)", "family": "contacts to nitride semiconductors", "design": {"semiconductor": "AlGaN2", "face": "(10-10)", "contact": "Mo3Si"}, "name": "Mo₃Si on AlGaN₂(10-10)", "semiconductor": "AlGaN2", "semiconductor_face": "(10-10)", "contact": "Mo3Si", "contact_structure": "A15", "contact_space_group": "Pm-3n", "spin": "none, so any magnetic order is left out", "terminating_element": null, "segregated_element": null, "method": "Periodic cells of alternating semiconductor and contact, each with two interfaces and its own orientation of the contact, which takes the strain. The learned potential PET-MAD chose each cell's endings and arrangement. Our DFT code then relaxed all but the semiconductor's middle in r²SCAN (with that build's own PAW datasets, at 510 eV). That build's own runs of the bulk crystals set its energies and levels against tables of the crystals' lattices, energies of formation and HSE06 band edges. Those tables and the comparison with measurements were made beforehand, with older builds of our DFT code. A barrier joins r²SCAN's Fermi level to the bulk's HSE06 band edges through the electrostatic potential in that middle, with spin–orbit coupling in the valence edge. It is the named face's, and the interface energy is the mean of that face's and the opposite one's. The interface energy is against the bulk semiconductor and the strained contact, whose strain energy is the learned potential's, at the chemical potentials given, which are in the middle of any range that is left free, and against the pure element for any added atoms. That with no reservoir has each cell at the potentials that favour it least, of those that the two crystals allow with the difference between the two mixed elements held as given. A relaxation has settled once its forces are under 0.12 eV/Å and the next step promises under 0.03 eV, or once they are under 0.35 eV/Å and two steps have gained under 0.03 eV.", "check_against_measurements": {"summary": "This method failed its comparison with measurements on such contacts. Against published electron barriers of 13 contacts on GaN and AlN, it was 1.16 eV off (root mean square), though studies of n-type and p-type layers differ by more than that among themselves. Within one study, the difference between two contacts was 1.00 eV off, which is worse than the 0.42 eV of predicting none. AlGaN₂, BN, most compounds and interface energies are unchecked. That comparison came before the search was made to favour stoichiometric faces, and a rerun of most of its cases was still worse than predicting none. The calculated gaps of GaN and AlN are 3.15 and 5.61 eV, against a measured 3.43 (Liu et al., MRS Proceedings) and 6.02 (Physical Review B 82, 075208, 2010). So these values are this method's, and aren't known to be a real contact's.", "properties": {}}, "notes": ["with one cell, the barrier is that of the arrangement found, and another search could give a different one", "this face is nonpolar, but the ordered crystal's two sides differ, so the barrier is one side's, and is rough, as the potential's slope in the semiconductor's middle is followed in a straight line to the face", "every interface is clean and at 0 K; the search lets the outer 3 to 4 Å of each crystal mix, which for a reactive metal can take up most or all of the contact, as that may be only 11 Å thick", "the search is short and can miss the lowest arrangement, and the barriers have no image lowering or band bending", "the k-mesh is shifted to leave out the zone's centre, so states at a band's very edge aren't sampled; a negative barrier means that the Fermi level lies in the band, and its size is rough", "VASP supplied the band edges' small steps from the k-mesh to the true extrema, and the spin–orbit shift", "the two mixed elements' chemical potentials differ as the energies of formation of AlN and GaN do, or as nearly as the contact allows", "in choosing the cells, any more or less N than a stoichiometric face has was priced at whichever end of the semiconductor's range of chemical potentials favours it least", "AlGaN₂ is an ordered crystal, which stands for the alloy with equal parts"], "electron_barrier_eV": 1.91, "hole_barrier_eV": 2.27, "hse06_band_gap_eV": 4.18, "interface_energy_J_per_m2": 2.17, "interface_energy_with_no_reservoir_J_per_m2": 2.31, "values_are": "means over the cells", "cells_without_a_result": 0, "barrier_standard_error_eV": 0.27, "barrier_standard_error_is": "from the 0.27 eV by which such a contact's cells usually scatter", "chemical_potentials_against_the_elements_eV": {"Al": -2.6, "Ga": -0.65, "N": -0.65, "Mo": -0.22, "Si": -0.66}, "cells": [{"contact_face": "(100)", "contact_strains_percent": [4.4, -3.4], "area_angstrom2": 48.1, "formula": "Al27Ga27Mo38N54Si14", "electron_barrier_eV": 1.91, "hole_barrier_eV": 2.27, "interface_energy_J_per_m2": 2.17, "rough_electron_barrier_at_the_opposite_face_eV": 1.63, "k_mesh": [6, 4, 1], "largest_force_eV_per_angstrom": 0.113, "relaxation_settled": true, "thickest_mixed_layer_angstrom": 0.0, "contact_atoms": 52, "contact_atoms_over_3.6_angstrom_from_the_semiconductors": 38, "structure_from_the_learned_potential": {"lattice_angstrom": [[0.0, 5.098, 0.0], [-9.436, 0.0, 0.0], [1.617, -2.494, 41.16]], "species": ["Mo", "Mo", "Mo", "Si", "Si", "Mo", "Mo", "Mo", "Si", "Mo", "Si", "Mo", "Mo", "N", "Al", "N", "N", "Al", "Al", "Ga", "N", "Ga", "N", "Ga", "N", "N", "Al", "N", "N", "Al", "Al", "N", "N", "N", "Ga", "Ga", "Ga", "Al", "N", "Al", "N", "Al", "N", "Ga", "N", "Ga", "N", "Ga", "N", "Al", "N", "Al", "N", "Al", "N", "Ga", "N", "Ga", "N", "Ga", "N", "Al", "N", "Al", "N", "Al", "N", "Ga", "N", "Ga", "N", "Ga", "N", "Al", "N", "Al", "N", "Al", "N", "Ga", "N", "Ga", "N", "Ga", "N", "Al", "N", "Al", "N", "Al", "N", "Ga", "N", "Ga", "N", "Ga", "N", "Al", "Al", "Al", "N", "N", "N", "N", "Ga", "N", "Ga", "Ga", "N", "Al", "Al", "N", "N", "N", "Al", "N", "Ga", "Ga", "N", "N", "Ga", "Mo", "Mo", "Mo", "Si", "Si", "Mo", "Mo", "Mo", "Si", "Si", "Mo", "Mo", "Mo", "Mo", "Mo", "Si", "Si", "Mo", "Mo", "Mo", "Mo", "Mo", "Mo", "Mo", "Mo", "Mo", "Mo", "Si", "Si", "Mo", "Mo", "Si", "Si", "Mo", "Mo", "Mo", "Mo", "Mo", "Mo"], "cartesian_positions_angstrom": [[-5.997, 1.843, -15.799], [-6.0, 4.361, -15.798], [-1.234, 1.818, -15.771], [-3.649, 3.114, -15.724], [-8.338, 3.1, -15.712], [-1.26, 4.345, -15.731], [-3.55, 0.672, -14.365], [-8.337, 0.55, -14.31], [-5.919, 0.586, -13.584], [-6.852, 3.119, -13.472], [-1.265, 0.579, -13.451], [-2.632, 2.986, -13.401], [-0.055, 3.084, -13.345], [-3.126, 3.236, -11.42], [-3.138, 5.14, -11.396], [-6.324, 3.212, -11.411], [-9.436, 3.23, -11.285], [-9.428, 5.106, -11.248], [-6.299, 5.079, -11.237], [-4.723, 2.552, -10.543], [-4.693, 0.592, -10.448], [-7.855, 2.539, -10.44], [-1.587, 0.597, -10.406], [-1.584, 2.552, -10.429], [-7.865, 0.592, -10.402], [-4.718, 3.205, -8.698], [-4.703, 5.1, -8.613], [-7.861, 3.205, -8.633], [-1.581, 3.209, -8.628], [-1.583, 5.098, -8.584], [-7.863, 5.096, -8.572], [-6.28, 0.58, -7.723], [-0.004, 0.58, -7.71], [-3.15, 0.583, -7.711], [-6.276, 2.548, -7.729], [-3.162, 2.548, -7.725], [-0.002, 2.545, -7.711], [-6.286, 0.008, -5.892], [-6.288, 3.21, -5.918], [-3.147, 0.008, -5.888], [-3.149, 3.211, -5.915], [-9.437, 0.007, -5.884], [-9.436, 3.212, -5.908], [-7.864, 2.55, -4.994], [-7.864, 0.584, -4.994], [-4.718, 2.55, -4.994], [-4.718, 0.584, -4.994], [-1.573, 2.55, -4.994], [-1.573, 0.584, -4.994], [-4.718, 0.012, -3.178], [-4.718, 3.217, -3.178], [-1.573, 0.012, -3.178], [-1.573, 3.217, -3.178], [-7.864, 0.012, -3.178], [-7.864, 3.217, -3.178], [-6.291, 2.55, -2.27], [-6.291, 0.584, -2.27], [-3.145, 2.55, -2.27], [-3.145, 0.584, -2.27], [-9.436, 2.55, -2.27], [-9.436, 0.584, -2.27], [-3.145, 0.012, -0.454], [-3.145, 3.217, -0.454], [-9.436, 0.012, -0.454], [-9.436, 3.217, -0.454], [-6.291, 0.012, -0.454], [-6.291, 3.217, -0.454], [-4.718, 2.55, 0.454], [-4.718, 0.584, 0.454], [-1.573, 2.55, 0.454], [-1.573, 0.584, 0.454], [-7.864, 2.55, 0.454], [-7.864, 0.584, 0.454], [-1.573, 0.012, 2.27], [-1.573, 3.217, 2.27], [-7.864, 0.012, 2.27], [-7.864, 3.217, 2.27], [-4.718, 0.012, 2.27], [-4.718, 3.217, 2.27], [-3.145, 2.55, 3.178], [-3.145, 0.584, 3.178], [-9.436, 2.55, 3.178], [-9.436, 0.584, 3.178], [-6.291, 2.55, 3.178], [-6.291, 0.584, 3.178], [-9.436, 0.012, 4.994], [-9.436, 3.217, 4.994], [-6.291, 0.012, 4.994], [-6.291, 3.217, 4.994], [-3.145, 0.012, 4.994], [-3.145, 3.217, 4.994], [-1.574, 2.552, 5.894], [-1.576, 0.588, 5.908], [-7.866, 2.551, 5.891], [-7.864, 0.588, 5.901], [-4.714, 2.552, 5.897], [-4.714, 0.587, 5.909], [-7.866, 5.109, 7.701], [-1.582, 5.111, 7.714], [-4.704, 5.11, 7.716], [-1.576, 3.219, 7.719], [-7.874, 3.214, 7.72], [-4.705, 3.214, 7.73], [-6.286, 0.585, 8.604], [-6.293, 2.544, 8.584], [-0.006, 0.586, 8.609], [-0.015, 2.546, 8.618], [-3.128, 2.548, 8.632], [-3.143, 0.583, 8.666], [-6.284, 5.112, 10.403], [-0.004, 5.118, 10.404], [-6.293, 3.228, 10.42], [-0.029, 3.227, 10.445], [-3.126, 3.227, 10.471], [-3.139, 5.123, 10.496], [-7.858, 0.631, 11.22], [-4.732, 2.55, 11.289], [-7.853, 2.584, 11.304], [-4.742, 0.6, 11.34], [-1.545, 0.622, 11.356], [-1.591, 2.637, 11.518], [-7.882, 0.578, 13.301], [-1.042, 0.472, 13.339], [-5.248, 0.607, 13.421], [-9.063, 3.224, 13.469], [-4.29, 3.174, 13.576], [-6.706, 3.142, 14.29], [-1.924, 3.24, 14.323], [-9.079, 1.855, 15.699], [-6.716, 0.606, 15.68], [-2.026, 0.61, 15.693], [-9.052, 4.437, 15.753], [-4.377, 4.447, 15.772], [-4.376, 1.859, 15.773], [-1.995, 3.144, 16.873], [-6.712, 3.15, 16.836], [-9.071, 3.142, 18.131], [-4.358, 3.153, 18.148], [-3.175, 0.597, 18.155], [-7.894, 0.602, 18.136], [-0.822, 0.597, 18.133], [-5.541, 0.602, 18.151], [-1.992, 3.146, 19.336], [-6.72, 3.15, 19.341], [-9.075, 1.87, 20.567], [-4.356, 1.871, 20.566], [-9.074, 4.427, 20.566], [-4.356, 4.427, 20.566], [-1.993, 0.6, 20.568], [-6.718, 0.604, 20.567], [-1.994, 3.147, 21.794], [-6.721, 3.151, 21.789], [-9.073, 3.144, 23.0], [-4.359, 3.154, 22.983], [-3.177, 0.599, 22.98], [-7.896, 0.602, 23.0], [-0.822, 0.596, 23.004], [-5.542, 0.603, 22.983], [-1.996, 3.146, 24.258], [-6.711, 3.148, 24.291]]}, "structure_relaxed_in_r2scan": {"lattice_angstrom": [[0.0, 5.098, 0.0], [-9.436, 0.0, 0.0], [1.633, -2.526, 41.126]], "species": ["Mo", "Mo", "Mo", "Si", "Si", "Mo", "Mo", "Mo", "Si", "Mo", "Si", "Mo", "Mo", "N", "Al", "N", "N", "Al", "Al", "Ga", "N", "Ga", "N", "Ga", "N", "N", "Al", "N", "N", "Al", "Al", "N", "N", "N", "Ga", "Ga", "Ga", "Al", "N", "Al", "N", "Al", "N", "Ga", "N", "Ga", "N", "Ga", "N", "Al", "N", "Al", "N", "Al", "N", "Ga", "N", "Ga", "N", "Ga", "N", "Al", "N", "Al", "N", "Al", "N", "Ga", "N", "Ga", "N", "Ga", "N", "Al", "N", "Al", "N", "Al", "N", "Ga", "N", "Ga", "N", "Ga", "N", "Al", "N", "Al", "N", "Al", "N", "Ga", "N", "Ga", "N", "Ga", "N", "Al", "Al", "Al", "N", "N", "N", "N", "Ga", "N", "Ga", "Ga", "N", "Al", "Al", "N", "N", "N", "Al", "N", "Ga", "Ga", "N", "N", "Ga", "Mo", "Mo", "Mo", "Si", "Si", "Mo", "Mo", "Mo", "Si", "Si", "Mo", "Mo", "Mo", "Mo", "Mo", "Si", "Si", "Mo", "Mo", "Mo", "Mo", "Mo", "Mo", "Mo", "Mo", "Mo", "Mo", "Si", "Si", "Mo", "Mo", "Si", "Si", "Mo", "Mo", "Mo", "Mo", "Mo", "Mo"], "cartesian_positions_angstrom": [[-6.011, 1.912, -15.754], [-6.015, 4.417, -15.753], [-1.269, 1.873, -15.792], [-3.657, 3.161, -15.71], [-8.381, 3.156, -15.674], [-1.274, 4.419, -15.764], [-3.572, 0.634, -14.342], [-8.334, 0.606, -14.283], [-5.92, 0.65, -13.56], [-6.854, 3.172, -13.497], [-1.266, 0.641, -13.486], [-2.607, 3.081, -13.409], [-0.166, 3.147, -13.328], [-3.118, 3.237, -11.392], [-3.16, 5.135, -11.424], [-6.308, 3.221, -11.388], [-9.418, 3.247, -11.253], [-9.429, 5.112, -11.265], [-6.299, 5.073, -11.242], [-4.715, 2.55, -10.542], [-4.702, 0.595, -10.433], [-7.839, 2.539, -10.443], [-1.594, 0.601, -10.42], [-1.582, 2.552, -10.436], [-7.865, 0.597, -10.394], [-4.714, 3.204, -8.677], [-4.703, 5.1, -8.624], [-7.853, 3.207, -8.615], [-1.576, 3.211, -8.612], [-1.583, 5.102, -8.61], [-7.864, 5.097, -8.587], [-6.279, 0.58, -7.715], [-0.005, 0.582, -7.708], [-3.148, 0.584, -7.706], [-6.272, 2.546, -7.73], [-3.157, 2.547, -7.728], [0.002, 2.546, -7.717], [-6.287, 0.007, -5.9], [-6.287, 3.21, -5.907], [-3.146, 0.008, -5.897], [-3.149, 3.21, -5.906], [-9.438, 0.008, -5.895], [-9.436, 3.211, -5.899], [-7.864, 2.55, -4.994], [-7.864, 0.584, -4.994], [-4.718, 2.55, -4.994], [-4.718, 0.584, -4.994], [-1.573, 2.55, -4.994], [-1.573, 0.584, -4.994], [-4.718, 0.012, -3.178], [-4.718, 3.217, -3.178], [-1.573, 0.012, -3.178], [-1.573, 3.217, -3.178], [-7.864, 0.012, -3.178], [-7.864, 3.217, -3.178], [-6.291, 2.55, -2.27], [-6.291, 0.584, -2.27], [-3.145, 2.55, -2.27], [-3.145, 0.584, -2.27], [-9.436, 2.55, -2.27], [-9.436, 0.584, -2.27], [-3.145, 0.012, -0.454], [-3.145, 3.217, -0.454], [-9.436, 0.012, -0.454], [-9.436, 3.217, -0.454], [-6.291, 0.012, -0.454], [-6.291, 3.217, -0.454], [-4.718, 2.55, 0.454], [-4.718, 0.584, 0.454], [-1.573, 2.55, 0.454], [-1.573, 0.584, 0.454], [-7.864, 2.55, 0.454], [-7.864, 0.584, 0.454], [-1.573, 0.012, 2.27], [-1.573, 3.217, 2.27], [-7.864, 0.012, 2.27], [-7.864, 3.217, 2.27], [-4.718, 0.012, 2.27], [-4.718, 3.217, 2.27], [-3.145, 2.55, 3.178], [-3.145, 0.584, 3.178], [-9.436, 2.55, 3.178], [-9.436, 0.584, 3.178], [-6.291, 2.55, 3.178], [-6.291, 0.584, 3.178], [-9.436, 0.012, 4.994], [-9.436, 3.217, 4.994], [-6.291, 0.012, 4.994], [-6.291, 3.217, 4.994], [-3.145, 0.012, 4.994], [-3.145, 3.217, 4.994], [-1.573, 2.548, 5.903], [-1.576, 0.586, 5.898], [-7.867, 2.548, 5.902], [-7.864, 0.586, 5.892], [-4.715, 2.548, 5.906], [-4.714, 0.585, 5.899], [-7.866, 5.105, 7.709], [-1.58, 5.105, 7.718], [-4.702, 5.104, 7.719], [-1.576, 3.211, 7.713], [-7.876, 3.209, 7.719], [-4.706, 3.207, 7.725], [-6.281, 0.58, 8.591], [-6.295, 2.536, 8.598], [-0.006, 0.583, 8.598], [-0.018, 2.541, 8.639], [-3.128, 2.539, 8.644], [-3.139, 0.577, 8.65], [-6.274, 5.1, 10.407], [-0.003, 5.11, 10.414], [-6.299, 3.223, 10.414], [-0.042, 3.224, 10.452], [-3.13, 3.215, 10.46], [-3.136, 5.108, 10.499], [-7.844, 0.634, 11.182], [-4.737, 2.523, 11.284], [-7.864, 2.574, 11.306], [-4.735, 0.593, 11.311], [-1.542, 0.615, 11.337], [-1.611, 2.621, 11.545], [-7.952, 0.636, 13.284], [-1.022, 0.521, 13.329], [-5.248, 0.64, 13.426], [-9.047, 3.276, 13.472], [-4.278, 3.21, 13.534], [-6.695, 3.172, 14.282], [-1.931, 3.26, 14.299], [-9.08, 1.917, 15.721], [-6.738, 0.643, 15.644], [-2.022, 0.65, 15.681], [-9.067, 4.478, 15.764], [-4.376, 4.499, 15.724], [-4.373, 1.906, 15.731], [-1.992, 3.185, 16.843], [-6.708, 3.183, 16.808], [-9.07, 3.174, 18.128], [-4.35, 3.179, 18.121], [-3.179, 0.628, 18.141], [-7.892, 0.635, 18.128], [-0.821, 0.635, 18.129], [-5.537, 0.632, 18.126], [-1.998, 3.179, 19.322], [-6.714, 3.176, 19.327], [-9.074, 1.898, 20.549], [-4.355, 1.901, 20.549], [-9.072, 4.455, 20.547], [-4.352, 4.45, 20.549], [-1.995, 0.628, 20.547], [-6.711, 0.626, 20.549], [-1.997, 3.174, 21.773], [-6.713, 3.176, 21.773], [-9.068, 3.17, 22.968], [-4.351, 3.174, 22.976], [-3.179, 0.623, 22.956], [-7.892, 0.626, 22.966], [-0.821, 0.628, 22.965], [-5.535, 0.629, 22.971], [-1.997, 3.174, 24.255], [-6.706, 3.173, 24.296]]}}], "notes_on_the_results": {"notes": ["the search could add or remove atoms at the chemical potentials given, as if from a reservoir, and the interface energy includes what that gained; had the two crystals been their only source, with pure elements left over or the alloy's proportions shifted, the same cells would give 2.31 J/m², or less if those elements reacted in turn"]}, "run_times": ["structure search with the learned potential PET-MAD (160 atoms): 729 s on 16 vCPUs (AMD EPYC).", "r²SCAN relaxation of a contact's cell in our DFT code (160 atoms): 347 s on 16 vCPUs (Intel Xeon).", "r²SCAN single point of a contact's cell in our DFT code (160 atoms): 80 s on 32 vCPUs (AMD EPYC).", "r²SCAN single point of the bulk semiconductor in our DFT code (4 atoms): 4 s on 16 vCPUs (AMD EPYC).", "r²SCAN single points of the bulk references in our DFT code, 2 runs (4 to 8 atoms): 3 to 5 s each on 8 vCPUs (AMD EPYC).", "r²SCAN single points of the bulk references in our DFT code, 5 runs (1 to 4 atoms): 4 to 7 s each on 16 vCPUs (AMD EPYC)."]}